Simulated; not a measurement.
{"formula": "Cs3LaPm2Te6", "space_group": "C2/m", "property": "refractive index and optical absorption", "method": {"name": "r²SCAN+rVV10 by independent particles, moved to HSE06's gap, without excitons, local fields, phonons or spin–orbit coupling", "program": "our DFT code", "known_error": "We have no test with 4f electrons held in the core, and in our tests on 54 other crystals with direct gaps over 1.2 eV, it missed the refractive index measured below the gap by 3% on average."}, "notes": ["The onsets share the error of HSE06's gap. In our tests on six semiconductors with 4f electrons in the core, HSE06's gap was narrower than the measured one, mostly an edge of absorption, by 0.35 eV on average and by up to 0.6.", "Coordinates of k are in the reciprocal axes of the conventional cell.", "The remaining notes are on the crystal's structure and ground state.", "Pm is calculated as trivalent, with its 4f electrons held in the core, so their moment and levels are left out. Its PAW file is pslibrary's, regenerated with an added f projector that was set by agreement with VASP.", "The gap in r²SCAN+rVV10 is typically 20 to 30% too narrow, by our tests.", "With spin–orbit coupling a gap in r²SCAN+rVV10 is usually too narrow, so it needn't be nearer the real one than the gap without.", "The ground state's values with spin–orbit coupling are our DFT code's without it, plus the changes that VASP finds in r²SCAN, since our DFT code can't add it with our PAW files that hold 4f electrons in the core."], "caution": "Some of these results are doubtful; see the notes after them.", "values": {"refractive_index_at_long_wavelengths": 2.45, "electronic_permittivity": 6.01, "refractive_index_at_589_nm": 2.76, "refractive_index_at_589_nm_by_polarisation": {"perpendicular to the ab plane": 2.6, "along b": 2.83, "along a": 2.83}, "birefringence_at_long_wavelengths": 0.123, "birefringence_at_589_nm": 0.23, "abbe_number": null, "onset_of_direct_absorption_at_1_per_μm_eV": 2.64, "onset_above_band_gap_eV": 0.65, "onset_of_direct_absorption_at_10_per_μm_eV": 2.75, "direct_absorption_at_589_nm_per_μm": 0, "efficiency_of_an_ideal_solar_cell_0.5_μm_thick_by_direct_absorption_percent": 7.2}, "structure": {"cell": {"a": 8.035, "b": 13.918, "c": 9.266, "beta": 106.8}, "sites": [["Cs", "2a", 0, 0, 0], ["Cs", "4g", 0, 0.3351, 0], ["La", "2d", 0, 0.5, 0.5], ["Pm", "4h", 0, 0.1669, 0.5], ["Te", "4i", 0.2264, 0, 0.6963], ["Te", "8j", 0.2353, 0.3305, 0.6971]], "relaxed_in": "r²SCAN+rVV10", "starting_structure": "a calculated one from the Alexandria database"}, "ground_state": {"method": "r²SCAN+rVV10", "program": "our DFT code", "energy_above_hull_meV_per_atom": 1, "magnetic_order_without_4f_moments": "none"}, "notes_on_the_results": {"notes": ["Every transition is moved up by 0.40 eV, which makes the least direct gap 2.47 eV, as in HSE06. The band gap in HSE06 is 1.99 eV, and without phonons nothing is absorbed between the two.", "The transition across r²SCAN+rVV10's least direct gap, at a point near k = (0.5, 0.33, −0.45), is forbidden or nearly so: its Kane energy 2|p|²/m is under 0.01 eV. The first transition at that point whose mean Kane energy is 1 eV or more lies 0.23 eV higher.", "The polarisations' onsets lie close together: their spread, from where one reaches 1 per μm to where all do, is 0.06 eV.", "Up to 9 eV, the mean ε₂, smoothed by 0.1 eV, has peaks of 9.3 at 3.2 eV and 8.3 at 5.8 eV.", "The mean index rises by 0.4462 from 656 to 486 nm, for an Abbe number of 3.9, which doesn't count, since the crystal absorbs at or near those wavelengths.", "Sunlight (AM1.5G) offers 14.8 mA/cm² above the band gap of 1.99 eV, of which a film 500 nm thick on a mirror, with no reflection at its front, absorbs 4.7 by direct transitions. With only the radiative loss of a perfect absorber with that gap, a film's efficiency would be 7.2%. With so indirect a gap a real film also absorbs with a phonon's help, as silicon does, and could be far more efficient.", "If p, d or f levels of Te form a band edge, spin–orbit coupling mixes them, which can brighten a weak or forbidden transition, though not one that parity forbids. The 4f electrons of Pm are held in the core, so every transition from or to them is missing, and the real crystal can absorb light below these onsets. r²SCAN+rVV10 misplaces the f levels of La, so the transitions from or to them are unreliable.", "Spin–orbit coupling, which is left out, narrows the least direct gap by an estimated 0.12 eV, and may move the onsets by as much.", "The remaining notes are on the crystal's structure and ground state.", "The ground state's band edges weren't searched for again with spin–orbit coupling, so its gap with that may be too wide."]}, "run_times": {"this_property": ["Our DFT code, HSE06 single point with band energies (12 atoms, 3×3×3 k-mesh, bands at 7 k-points): 11 min on 16 vCPUs (Intel Xeon).", "Our DFT code, r²SCAN+rVV10 single point with independent-particle optics (12 atoms, 40 k-points, 20-point k-mesh for the optics, 183 bands, k·p interpolation between the k-points): 5.7 min on 4 vCPUs (Intel Xeon).", "Our DFT code, r²SCAN+rVV10 single point with independent-particle optics (12 atoms, 40 k-points, 1 k-point for the optics, 49 empty bands): 1.8 min on 4 vCPUs (Intel Xeon).", "Together these used 3.4 vCPU-hours."]}}